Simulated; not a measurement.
{"title": "Diffusion of In through Ti₅Si₃, by Ti vacancies", "series": ["Guests in Ti₅Si₃, on the Ti site", "In in silicides, on a metal's site"], "method": "Plane-wave PAW DFT in our DFT code, in a neutral periodic cell of the ideal crystal, of fixed size, at 0 K, with no zero-point energy or spin–orbit coupling. The learned potential PET-OMat-S 1.0 proposed starting structures, and gives none of the values. r²SCAN relaxed them with quicker settings: a 2×2×2 k-mesh, a smearing of 0.2 eV, coarser grids, larger cores for a host's late metals, and plane waves that fade out around 390 eV. r²SCAN's energies are single points at those structures, on a 5×5×5 mesh (interpolated from a coarser one) with that cutoff at 390 eV and a search for lower electronic and magnetic states, and are extrapolated from a smearing of 0.1 eV to none. PBEsol, RPBE and optB86b-vdW gave single points on the coarse mesh, with spin only where r²SCAN has moments and with those structures stretched to each one's own lattice, and take r²SCAN's correction for the mesh.", "search": "The potential found 26 forms and tried 99 paths between them. r²SCAN then made 16 relaxations, screened the saddles that could matter by single points, and made 4 climbing-image elastic bands, from bent starts. No saddle's vibrations were calculated. The search allows one vacancy, within 5.7 Å of the guest, and at most one host atom on a wrong site, so it leaves out clusters of vacancies. This is diffusion through the perfect lattice, while in a real film grain boundaries are often much faster.", "definitions": "The migration barrier is the highest saddle of the lowest path found on which the guest can travel without end, over the defect's lowest form. The pair has to travel as a whole, so the vacancy must also get round the guest, or leave it and come back. A binding energy is positive where the two attract. The activation energies are the highest saddle over the lone guest on its site, with and without the cost of making the vacancy, and hold at low temperature while few guests are paired. But where a vacancy costs less than the binding energy, most guests on these sites are paired in equilibrium, so the one with equilibrium vacancies counts from the pair, and equals the migration barrier. Clusters aren't allowed for. A guest that prefers another sort of site has to pay that difference too. A removed host atom goes to a reservoir at either of two limits. Each is where the host meets that pure element (hexagonal close-packed Ti; diamond-cubic Si) or, if that comes first, where the other element's vacancies cost nothing. Each method has its own limits, which are named as in r²SCAN. These are outer bounds, which ignore antisites, the host's other compounds and any that the guest would form. A relaxation volume is by how much the defect would swell the crystal at a fixed shape (which the bulk modulus also assumes), and directions are on the conventional cell's three axes.", "known_errors": "Against measurements, the main method's activation energies with equilibrium vacancies, taken at a pure element's chemical potential or midway between the two and not at these records' narrower limits, were 51% off on average (2.25 eV, and at worst 101% too high, for Mo in MoSi₂) for 10 cases in TiC, ZrC, NbC, NiAl, MoSi₂, TiSi₂, CoSi₂ and TiN, and 9 were too high. That misses our mark for the values. The other functionals erred alike. The cell's size and the search's limits explain a part. The rest, which wasn't tested, is probably that real samples are off stoichiometry, and diffuse by clusters of defects or along boundaries. So diffusion in a real film may be many decades faster. The barrier wasn't checked apart from the other terms. In tests, a final mesh 1.6 times as dense moved 9 barriers by 0.01 eV on average (0.4% of their size, and 0.03 eV at most), and 21 vacancies' formation energies by 0.03 eV on average (1.4% of their size, and 0.13 eV at most). Cells of twice the size moved 14 barriers by 0.09 eV on average (3.0% of their size, and 0.39 eV at most), and 12 vacancies' formation energies by 0.07 eV on average (2.3% of their size, and 0.29 eV at most). VASP in our DFT code's place moved 7 barriers by 0.01 eV on average (0.3% of their size, and 0.02 eV at most), and 4 vacancies' formation energies by 0.01 eV on average (0.3% of their size, and 0.02 eV at most). The search can miss a lower path or form. Of 53 routes that a test searched again, twice as hard and with other potentials, 4 ended with a saddle or a resting form over 0.1 eV lower, and 2 with one that much higher, by up to 23% of the barrier. Binding energies are less sure in proportion. The denser mesh moved 7 of them by 0.03 eV on average (9% of their size, and 0.06 eV at most), and the larger cells moved 10 by 0.04 eV (10%, and 0.14 eV at most).", "doubts": ["Some of these results are doubtful; see the notes after them."], "host": {"name": "Ti₅Si₃", "structure": "Mn₅Si₃ type", "space_group": "P6_3/mcm (193)", "r²SCAN lattice constants, Å": [7.444, 7.444, 5.113], "r²SCAN bulk modulus, GPa": 148, "supercell": "144 sites, at least 12.89 Å from their images", "formation energy, eV per atom": {"r²SCAN": -0.81, "PBEsol": -0.84, "RPBE": -0.75, "optB86b-vdW": -0.78}, "r²SCAN chemical potentials, in eV from the pure elements'": {"Ti-rich": {"Ti": 0.0, "Si": -2.17}, "Si-rich": {"Ti": -1.3, "Si": 0.0}}}, "values": {"migration barrier, eV": {"r²SCAN": 2.76, "PBEsol": 2.71, "RPBE": 2.5, "optB86b-vdW": 2.63}, "vacancy's formation energy, eV": {"against pure Ti": {"r²SCAN": 2.87, "PBEsol": 3.0, "RPBE": 2.67, "optB86b-vdW": 2.82}, "Ti-rich": {"r²SCAN": 2.87, "PBEsol": 3.0, "RPBE": 2.67, "optB86b-vdW": 2.82}, "Si-rich": {"r²SCAN": 1.56, "PBEsol": 1.66, "RPBE": 1.47, "optB86b-vdW": 1.58}}, "activation energy with equilibrium vacancies, eV": {"Ti-rich": {"r²SCAN": 5.33, "PBEsol": 5.41, "RPBE": 4.89, "optB86b-vdW": 5.17}, "Si-rich": {"r²SCAN": 4.03, "PBEsol": 4.07, "RPBE": 3.69, "optB86b-vdW": 3.93}}, "binding energy of the lowest pair, eV": {"r²SCAN": 0.3, "PBEsol": 0.3, "RPBE": 0.28, "optB86b-vdW": 0.28}, "activation energy at a fixed concentration of vacancies, eV": {"r²SCAN": 2.47, "PBEsol": 2.41, "RPBE": 2.22, "optB86b-vdW": 2.35}, "the path's highest hop that moves the guest": {"in which": "the guest moves 2.77 Å", "its top over the lowest pair, eV": {"r²SCAN": 1.03, "PBEsol": 1.09, "RPBE": 0.92, "optB86b-vdW": 0.96}}, "directions": "That barrier is for travel along [0 0 1] or any equivalent. A vacancy that goes further than 5.7 Å from the guest wasn't tried, and might open more directions at that barrier.", "migration barrier in all three dimensions (an upper bound), eV": {"r²SCAN": 3.75, "PBEsol": 3.68, "RPBE": 3.46, "optB86b-vdW": 3.63}, "agreement": "r²SCAN, PBEsol, RPBE and optB86b-vdW put the migration barrier from 2.50 to 2.76 eV, a spread of 9% of r²SCAN's value."}, "rates": {"about": "Each is log₁₀ of a rate in s⁻¹, as ν exp(−E/kT) with that functional's energy. ν is 5.4 THz, the frequency in a sine-shaped well of the limiting hop's r²SCAN height, length and mass. That leaves out the entropy and the number of equivalent hops, which can add two or more decades, and an error of 0.1 eV is 0.75 decades at 400 °C.", "one pair's passages over the highest saddle": {"100 °C": {"r²SCAN": -24.6, "PBEsol": -23.9, "RPBE": -21.1, "optB86b-vdW": -22.9}, "400 °C": {"r²SCAN": -8.0, "PBEsol": -7.6, "RPBE": -6.0, "optB86b-vdW": -7.0}, "800 °C": {"r²SCAN": -0.3, "PBEsol": 0.0, "RPBE": 1.0, "optB86b-vdW": 0.4}}}, "the lowest form, in r²SCAN": {"form": "The guest is on a site of Ti, 0.22 Å from its centre. Empty site: Ti (3.2 Å from the guest).", "guest's nearest atoms' distances, Å": {"Si": [2.66, 2.67, 2.97, 2.98, 3.03], "Ti": [3.04, 3.06, 3.12, 3.12, 3.14, 3.15, 3.18, 3.22, 3.23]}, "guest's moment, μB": 0.0, "relaxation volume, Å³": -1.1, "atoms around the guest (x y z from it, Å)": "Si -2.37 -1.19 -0.02; Si 2.23 1.46 -0.02; Si 0.67 -1.16 2.65; Si 1.49 -2.58 0.05; Si 0.67 -1.14 -2.73; Ti 0.13 3.04 -0.01; Ti -2.72 1.41 -0.03; Ti -1.74 -0.21 2.57; Ti 1.03 1.41 2.58; Ti 1.05 1.41 -2.60; Ti -1.75 -0.20 -2.61; Ti 2.86 -0.76 -1.16; Ti -0.76 -2.85 -1.30; Ti -0.80 -2.86 1.28"}, "the highest saddle, in r²SCAN": {"on a hop in which": "an atom of Ti moves 3.08 Å", "that atom's nearest atoms' distances, Å": {"Si": [2.41, 2.43, 2.45], "Ti": [2.65], "In": [2.8]}, "guest's nearest atoms' distances, Å": {"Si": [2.61, 2.77, 2.9, 3.09], "Ti": [2.8, 2.94, 2.94, 2.96, 3.06, 3.19, 3.24, 3.24]}, "guest's moment, μB": 0.0, "relaxation volume, Å³": 7.3, "atoms around the guest (x y z from it, Å)": "Si -2.24 -1.31 0.25; Si 2.35 1.47 -0.17; Ti 2.04 0.25 1.90; Si 0.80 -1.24 -2.50; Ti -2.62 1.31 0.23; Ti -1.64 -0.32 -2.41; Ti 0.27 2.94 0.21; Ti 1.17 1.33 -2.49; Si 1.63 -2.60 0.36; Ti -0.62 -2.95 -1.04; Ti 2.98 -0.85 -0.94; Ti -1.57 -0.30 2.82; Ti -0.64 -2.95 1.55"}, "path": {"about": "Energies here are r²SCAN's with the quicker settings, over form A, which is the lowest with the final ones. These hops can be repeated without end, and each round advances the guest by 2.56 Å along [0 0 1] on average.", "forms": {"A": {"energy, eV": 0.0, "form": "The guest is on a site of Ti, 0.22 Å from its centre. Empty site: Ti (3.2 Å from the guest)."}, "B": {"energy, eV": 0.64, "form": "The guest is on a site of Ti, 0.32 Å from its centre. Empty site: Ti (3.0 Å from the guest)."}}, "hops": [{"from": "A", "to": "B", "in which": "an atom of Ti moves 3.08 Å", "top, eV": 2.73}, {"from": "B", "to": "B", "in which": "the guest moves 2.77 Å", "top, eV": 1.02}, {"from": "B", "to": "A", "in which": "an atom of Ti moves 3.08 Å", "top, eV": 2.73}, {"from": "A", "to": "A", "in which": "an atom of Ti moves 2.29 Å", "top, eV": 1.51}]}, "notes_on_the_results": {"doubts": ["A host atom's hop limits the path, and atoms can take wrong sites well under its top. Cycles with two host atoms on wrong sites weren't tried, so the barrier is an upper bound."]}, "run_times": ["r²SCAN relaxation of the perfect supercell, in our DFT code (144 atoms): 132 s on 16 vCPUs (AMD EPYC).", "r²SCAN single points at the full cutoff, on the fine mesh with a search for lower electronic states, and on the coarse mesh, in our DFT code, 7 runs (143 to 144 atoms): 1,082 to 5,646 s each on 32 vCPUs (AMD EPYC, AMD EPYC 9755).", "single points in PBEsol, RPBE, optB86b-vdW, in our DFT code, 4 runs (143 to 144 atoms): 230 to 3,962 s each on 8 vCPUs (AMD EPYC, Intel Xeon).", "relaxations of a reference crystal or molecule in each functional, in our DFT code, 8 runs (2 to 16 atoms): 5 to 34 s each on 8 vCPUs (AMD EPYC).", "a search for forms and paths with the learned potential PET-OMat-S 1.0, which only proposes structures (143 atoms): 705 s on 8 vCPUs (AMD EPYC).", "a stretch of the search for the lowest path, which is many r²SCAN relaxations and elastic bands, in our DFT code, 2 runs (143 atoms): 186 to 3,118 s each on 16 vCPUs (Intel Xeon).", "a search for single sites' forms with the learned potential PET-OMat-S 1.0, which only proposes structures, 2 runs (143 to 144 atoms): 110 to 348 s each on 4 vCPUs (AMD EPYC).", "r²SCAN relaxations of one site, in our DFT code, 2 runs (143 to 144 atoms): 614 to 1,267 s each on 8 vCPUs (AMD EPYC, Intel Xeon)."]}